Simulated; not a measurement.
{"formula": "Tl2Hg3Se4", "space_group": "C2/c", "property": "an insulator's quasiparticle gap, as photoemission measures it", "method": {"name": "G₀W₀, starting from the crystal as relaxed in r²SCAN+rVV10", "program": "dft", "settings": {"start": "HSE06"}, "as_run": ["G₀W₀ from HSE06, by the DFT code, on the structure that r²SCAN+rVV10 relaxed in the DFT code, with the screening's full dependence on frequency and without spin–orbit coupling or phonons."], "by_quantity": ["band gap, least direct gap: G₀W₀ from HSE06"], "in_general": "One step of many-body perturbation theory corrects a starting functional's band edges for screened exchange and correlation. Excitons, phonons and spin–orbit coupling, which usually lower absorption edges, are left out. Started from r²SCAN it averaged 0.1 eV above 24 simple solids' measured gaps, and started from HSE06 0.3, scattering by 0.2. From r²SCAN, shallow filled d levels left gaps too narrow, by 1.4 eV in CuCl and 0.5 in ZnO, probably partly because our basis is incomplete. The DFT code calculates the quasiparticle levels. Our own scripts extrapolate them in plane waves and k-points, interpolate the corrections onto the crystal's denser bands, and for heavy atoms may estimate spin–orbit coupling from its effect in r²SCAN."}, "notes": ["G₀W₀ from HSE06, by the DFT code, on the structure that r²SCAN+rVV10 relaxed in the DFT code, with the screening's full dependence on frequency and without spin–orbit coupling or phonons."], "caution": "Some of these results are doubtful; see the notes after them.", "structure": {"cell": {"a": 12.01, "b": 6.972, "c": 13.282, "beta": 116.2}, "sites": [["Tl", "8f", 0.1661, 0.0861, 0.0472], ["Hg", "4e", 0, 0.1349, 0.25], ["Hg", "8f", 0.0572, 0.3802, 0.6528], ["Se", "8f", 0.0987, 0.3597, 0.4325], ["Se", "8f", 0.1839, 0.1026, 0.7624]], "relaxed_in": "r²SCAN+rVV10", "starting_structure": "a measured one from the Crystallography Open Database"}, "values": {"band_gap_by_G₀W₀_from_HSE06_in_eV": 2.06, "least_direct_gap_by_G₀W₀_from_HSE06_in_eV": 2.17, "excess_of_the_least_direct_gap_over_the_band_gap_by_G₀W₀_from_HSE06_in_eV": 0.11}, "notes_on_the_results": {"notes": ["Band gap by G₀W₀: 2.06 eV, indirect, from a point near k = (0.87, 0.32, −0.32) to Γ. The least direct gap is 2.17 eV, at Γ. Here k is in the reciprocal axes of the conventional cell.", "In HSE06, G₀W₀'s two edge states lie 1.78 eV apart. With bare exact exchange in place of HSE06's exchange and correlation they would lie 6.6 eV apart, so screening takes back 4.5 eV. The quasiparticles' weights Z are 0.78 at the top and 0.80 at the bottom.", "Convergence: 15 k-points, with the screening and the empty bands cut off at 100 eV, give an unconverged 2.07 eV. Extrapolating the mesh, from 8 and 15 points, changes that by −0.01 eV. Extrapolating the basis, by runs with harder PAW files and cutoffs of up to 260 eV on a coarser mesh, from r²SCAN, and by a remainder that is fitted to higher cutoffs in small cells, changes it by −0.01 eV. An edge lies between the mesh's points, where the correction is interpolated. The numerical error is about ±0.06 eV, mostly from the basis.", "Spin–orbit coupling narrows r²SCAN's gap by 0.02 eV."], "on_the_method": {"caveats": ["An edge lies between the mesh's points, where the correction is interpolated. The numerical error is about ±0.06 eV, mostly from the basis."], "uncertainty_of_the_calculation": {"band gap": "0.06 eV"}}}, "run_times": {"this_calculation": ["G₀W₀@HSE06 quasiparticle energies with their ground state (18 atoms, 2×2×2 k-mesh, 1,283 bands, 100 eV screening cutoff): 2.7 min on 16 vCPUs (Intel Xeon).", "G₀W₀@HSE06 quasiparticle energies with their ground state (18 atoms, 15 k-points, 1,283 bands, 100 eV screening cutoff): 1.7 min on 60 vCPUs (AMD EPYC).", "G₀W₀@r²SCAN quasiparticle energies with their ground state, 2 runs (18 atoms, 1 k-point): 19 s (1,283 bands, 100 eV screening cutoff) and 32 s (1,385 bands, 105 eV screening cutoff) on 4 vCPUs (AMD EPYC).", "G₀W₀@r²SCAN quasiparticle energies with their ground state (18 atoms, 1 k-point, 2,567 bands, 165 eV screening cutoff): 15 s on 16 vCPUs (AMD EPYC).", "G₀W₀@r²SCAN quasiparticle energies with their ground state (18 atoms, 1 k-point, 4,916 bands, 260 eV screening cutoff): 49 s on 60 vCPUs (AMD EPYC).", "r²SCAN+rVV10 single point with band energies (18 atoms, 24 k-points, bands at 5 k-points): 14 s on 4 vCPUs (AMD EPYC).", "r²SCAN single point (18 atoms, 24 k-points): 13 s on 4 vCPUs (AMD EPYC).", "r²SCAN single point (18 atoms, 81 k-points): 30 s on 16 vCPUs (Intel Xeon).", "r²SCAN single point with band energies, 2 runs (18 atoms, 24 k-points): 36 s (bands at 34 k-points) and 71 s (bands at 55 k-points) on 16 vCPUs (Intel Xeon).", "r²SCAN single point with band energies, 2 runs (18 atoms, 24 k-points): 11 s (bands at 2 k-points) and 28 s (bands at 15 k-points) on 4 vCPUs (AMD EPYC).", "r²SCAN+SOC single point with band energies (18 atoms, 24 k-points, with a search for the band edges over many further k-points): 63 s on 16 vCPUs (Intel Xeon).", "Together these used 4.3 vCPU-hours."]}}